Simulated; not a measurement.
{"formula": "La7Pt3", "space_group": "P6_3mc", "property": "a calculation that gave no result", "of": {"calculation": "a core-hole calculation", "settings": {"element": "La"}}, "method": {"name": "a core-hole calculation in r²SCAN, for the crystal as relaxed in r²SCAN", "program": "VASP 6.6.1"}, "structure": {"cell": {"a": 10.347, "c": 6.618}, "sites": [["La", "2b", "1/3", "2/3", 0], ["La", "6c", 0.1265, 0.8735, 0.2189], ["La", "6c", 0.4636, 0.5364, 0.5283], ["Pt", "6c", 0.1883, 0.8117, 0.769]], "relaxed_in": "r²SCAN", "starting_structure": "a calculated one from the Materials Project"}, "ground_state": {"method": "r²SCAN", "program": "our DFT code", "energy_above_hull_meV_per_atom": 0, "magnetic_order": "none"}, "notes_on_the_results": {"notes": ["The electrons did not reach self-consistency."]}, "run_times": {"this_calculation": ["VASP, r²SCAN ground state with its core levels (20 atoms, 200 k-points): 12 min on 16 vCPUs (AMD EPYC).", "VASP, r²SCAN ΔSCF core-level binding energy from a ground state and a core-hole run (40 atoms, 3×3×3 k-mesh): 4.4 h on 16 vCPUs (AMD EPYC).", "VASP, r²SCAN ΔSCF core-level binding energy from a ground state and a core-hole run, with its SCF unconverged (40 atoms, 3×3×3 k-mesh): 4.5 h on 16 vCPUs (AMD EPYC).", "Together these used 145 vCPU-hours."]}}